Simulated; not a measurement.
{"formula": "Li4PbPdO6", "space_group": "C2", "property": "band gap", "method": {"name": "HSE06, without phonons or spin–orbit coupling, but for the values that name the coupling", "program": "dft", "known_error": "We have no test on such crystals, and in our tests on nine compounds of Pd, Pt or Ir without moments, none an oxide, fluoride or chloride, HSE06 missed the measured gap by 0.3 eV on average, either way."}, "notes": ["If this gap lies between the filled and the empty d levels of Pd, excitations within that shell can absorb light far below it.", "The change that spin–orbit coupling makes to the gap is from HSE06 made self-consistent with it.", "Coordinates of k are in the reciprocal axes of the conventional cell."], "values": {"band_gap_eV": 3.54, "gap_type": "indirect", "valence_top_at": "zone-boundary point k = (0.5, 0.5, −0.5)", "conduction_bottom_at": "zone-boundary point k = (0, 1, 0.5)", "least_direct_gap_eV": 3.71, "least_direct_gap_at": "zone-boundary point k = (0, 1, 0.5)", "band_gap_with_spin_orbit_eV": 3.53, "least_direct_gap_with_spin_orbit_eV": 3.71}, "structure": {"cell": {"a": 5.284, "b": 9.326, "c": 5.15, "beta": 108.33}, "sites": [["Li", "2a", 0, 0, 0], ["Li", "2a", 0, 0.2895, 0], ["Li", "2a", 0, 0.6174, 0], ["Li", "2b", 0, 0.4701, 0.5], ["Pb", "2b", 0, 0.805, 0.5], ["Pd", "2b", 0, 0.1357, 0.5], ["O", "4c", 0.227, 0.2878, 0.7376], ["O", "4c", 0.2384, 0.1373, 0.2637], ["O", "4c", 0.2274, 0.9818, 0.7403]], "relaxed_in": "r²SCAN", "starting_structure": "a calculated one from the Open Quantum Materials Database"}, "ground_state": {"method": "r²SCAN", "program": "dft", "energy_above_hull_meV_per_atom": 0, "band_gap_eV": 2.23, "band_gap_with_spin_orbit_eV": 2.22, "magnetic_order": "none"}, "run_times": {"this_property": ["HSE06 single point with band energies, 2 runs (12 atoms): 7 s (36 k-points, bands at 2 k-points) and 42 s (80 k-points, bands at 5 k-points) on 16 vCPUs.", "HSE06+SOC single point with band energies (12 atoms, 36 k-points, bands at 2 k-points): 36 s on 16 vCPUs (AMD EPYC).", "Together these used 23 vCPU-minutes."]}}